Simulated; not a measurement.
{"formula": "La2Au3SnGe4", "space_group": "P-4m2", "property": "Bader charges", "method": {"name": "r²SCAN, with Bader's analysis of the density", "program": "our DFT code", "known_error": "In our tests on over 100 crystals, our DFT code's and VASP's mean charges of an element differed by 0.01 e in the median, and by about 0.3 e at most, in perchlorates, where our DFT code's match a calculation with all the electrons."}, "notes": ["Sites are numbered by element in the order of the structure's list, and are given only where an element's atoms differ by 0.05 e or more.", "A Bader charge is not an oxidation state: in a salt it's usually smaller, and in an alloy it also counts how the atoms share the space.", "Our own script averages the atoms' charges, and gives any maximum of the density on a bond between two like atoms of a non-metal or metalloid to those atoms.", "Electrons between the atoms, as in an electride, count as an atom's unless the density has a maximum there.", "The values leave out spin–orbit coupling."], "values": {"mean_charges_e": {"La": 1.62, "Au": -0.96, "Sn": 0.05, "Ge": -0.1}, "charges_of_unlike_sites_e": {"Au1": -0.88, "Au2": -1.0, "Ge1": 0.0, "Ge2": 0.01, "Ge3": -0.21}, "mean_basin_volumes_Å3": {"La": 23.4, "Au": 24.7, "Sn": 23.7, "Ge": 19.2}}, "structure": {"cell": {"a": 4.655, "c": 10.211}, "sites": [["La", "2g", 0, 0.5, 0.2629], ["Au", "1a", 0, 0, 0], ["Au", "2g", 0, 0.5, 0.6169], ["Sn", "1b", 0.5, 0.5, 0], ["Ge", "1c", 0.5, 0.5, 0.5], ["Ge", "1d", 0, 0, 0.5], ["Ge", "2g", 0, 0.5, 0.8608]], "relaxed_in": "r²SCAN", "starting_structure": "a calculated one from the Alexandria database"}, "ground_state": {"method": "r²SCAN", "program": "our DFT code", "energy_above_hull_meV_per_atom": 100, "magnetic_order": "none"}, "run_times": {"this_property": ["Our DFT code, r²SCAN single point with Bader charges (10 atoms, 384 k-points): 50 s on 4 vCPUs (AMD EPYC)."]}}